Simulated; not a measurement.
{"formula": "RbKYb2P2", "space_group": "P4mm", "property": "refractive index and optical absorption", "method": {"name": "r²SCAN+rVV10 by independent particles, moved to HSE06's gap, without excitons, local fields, phonons or spin–orbit coupling", "program": "dft"}, "notes": ["The remaining notes are on the crystal's structure and ground state.", "r²SCAN binds trivalent Yb too weakly, by about 0.6 eV for each Yb atom beyond its usual error, and divalent YbCl₂ by 0.4, in our tests against measurement.", "r²SCAN puts ytterbium's filled 4f states too high, so the real gap may be much wider than r²SCAN's.", "With spin–orbit coupling a gap in r²SCAN+rVV10 is usually too narrow, so it needn't be nearer the real one than the gap without."], "caution": "Some of these results are doubtful; see the notes after them.", "structure": {"cell": {"a": 4.92, "c": 7.656}, "sites": [["Rb", "1a", 0, 0, 0], ["K", "1b", 0.5, 0.5, 0.242], ["Yb", "2c", 0.5, 0, 0.6204], ["P", "1a", 0, 0, 0.4397], ["P", "1b", 0.5, 0.5, 0.8053]], "relaxed_in": "r²SCAN+rVV10", "starting_structure": "a calculated one from the Open Quantum Materials Database"}, "values": {"refractive_index_at_589_nm": null, "onset_of_direct_absorption_at_1_per_μm_eV": null}, "ground_state": {"method": "r²SCAN+rVV10", "program": "dft", "energy_above_hull_meV_per_atom": 69, "magnetic_order": "none"}, "notes_on_the_results": {"notes": ["The unshifted direct gap is under 0.15 eV. The dipoles grow as one over that gap, and a shift doesn't shrink them, so the absorption near the edge can be far too high. So none of the figures in these notes is given as a value.", "Optical spectrum by independent particles, in the DFT code with r²SCAN+rVV10, without excitons, local fields, phonons or spin–orbit coupling. Every transition is moved up by 1.46 eV, which makes the least direct gap 1.59 eV, as in HSE06. The band gap in HSE06 is 1.49 eV, and without phonons nothing is absorbed between the two.", "The transition across r²SCAN+rVV10's least direct gap, at M, is forbidden or nearly so: its Kane energy 2|p|²/m is under 0.01 eV. The first one at that point whose mean Kane energy is 1 eV or more lies 2.25 eV higher.", "Averaged over polarisations, absorption reaches 1 per μm (10⁴ cm⁻¹) at 1.61 eV, which is 0.13 eV above the band gap of 1.49 eV, and 10 per μm at 1.76 eV. At 589 nm (2.10 eV) it is 19 per μm.", "The polarisations' onsets lie close together: their spread, from where one reaches 1 per μm to where all do, is 0.03 eV.", "Up to 9 eV, the mean ε₂, smoothed by 0.1 eV, has peaks of 7.4 at 2.3 eV, 8.2 at 5.3 eV and 9.3 at 6.3 eV.", "With the ions held, the mean permittivity is 6.77 in the static limit, for a long-wave index of 2.60 and a birefringence of 0.170. At 589 nm the mean refractive index is 3.10 (3.26 across c and 2.73 along c), with a birefringence of 0.528. That photon's energy lies above the direct gap, so the index there is the real part of a complex one, and can change fast with the wavelength. The mean index doesn't rise from 656 nm to 486, where it is 3.25 and 2.28, so it has no Abbe number.", "Sunlight (AM1.5G) offers 29.5 mA/cm² above the band gap of 1.49 eV, of which a film 500 nm thick on a mirror, with no reflection at its front, absorbs 25.1 by direct transitions. With only the radiative loss of a perfect absorber with that gap, the film's efficiency would be 27.4%.", "The shift exceeds the gap that it corrects, so the strength of the absorption near the edge is uncertain. r²SCAN+rVV10 misplaces the f levels of Yb, so the transitions from or to them are unreliable.", "The remaining notes are on the crystal's structure and ground state.", "Spin–orbit coupling takes the ground state's density of states at the Fermi level from 0.00 to 3.88 per eV per atom."], "on_the_method": {"known_error": "Our tests don't cover a spectrum that fails its checks."}}, "run_times": {"this_property": ["HSE06 single point with band energies (6 atoms, 108 k-points, bands at 5 k-points): 95 s on 16 vCPUs (Intel Xeon).", "r²SCAN+rVV10 single point with independent-particle optics (6 atoms, 245 k-points, 81 bands, k·p interpolation between the k-points): 68 s on 4 vCPUs (Intel Xeon).", "r²SCAN+rVV10 single point with independent-particle optics (6 atoms, 245 k-points, 1 k-point for the optics, 19 empty bands): 50 s on 4 vCPUs (Intel Xeon).", "Together these used 33 vCPU-minutes."]}}